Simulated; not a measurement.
{"material": "amorphous Hf₀.₆Nb₀.₄O₂.₂ on 4H-SiC", "family": "amorphous insulators on GaN and silicon carbide", "design": {"channel": "4H-SiC", "host": "Hf", "guest": "Nb", "share": 0.4, "nitrogen": 0}, "what": "one cell of amorphous Hf₀.₆Nb₀.₄O₂.₂", "formula": "Hf18Nb12O66", "method": "Quenched from the melt with the learned potential PET-MAD, which also gave the vibrations, and relaxed with its cell in r²SCAN (our DFT code). The gap with vibrations is from one snapshot, so its difference from the gap at rest is noisy. A gap is at Γ. It passes over one filled level for every 20 anions, and up to as many empty ones that are spread over fewer than ten atoms. The optical permittivity is from r²SCAN in VASP.", "check_against_measurements": {"summary": "Barriers for holes were compared with 18 photoemission values from three groups, mostly of simple oxides on GaN. A change of insulator within one group's values was 0.63 eV off, against 1.03 eV for predicting no change, but among the metal oxides alone it was hardly better than predicting no change. Barriers for electrons failed the same check (1.6 eV off, no better than no change), and oxynitrides, the interface's own dipole and the other properties are unchecked.", "properties": {"barrier for holes": {"bar": "missed, with an error in a change of 0.63 eV, where 0.5 was allowed and predicting no change gives 1.03", "least_change_taken_as_resolved": "0.65 eV"}}, "failed": {"barrier for electrons": "an error in a change of 1.63 eV, against a bar of 0.50 and 1.60 for predicting no change"}}, "known_limit": "Against 12 measured cases on GaN and SiC, ten of this method's conduction edges were within about 0.8 eV, as often high as low. MgO's was about 3 eV too low, and that of an oxide of Al and Ti 1.5 eV too high. So a change in the barrier for electrons between insulators was no better than predicting none.", "caveats": ["By our own rule, a cell is partly crystallised if its cations' strongest Bragg peak is over half a perfect crystal's. Glassy ones have 0.15 to 0.4 of it, and some lie between.", "The hybrid's gaps of these glasses can miss those of real films by about 2 eV either way. Silica's is 9.9 eV against a measured 8.9 (Afanas'ev and Stesmans, 2000), and MgO's barriers on GaN are 2.3 eV for holes and 0.1 for electrons, against a measured 1.2 and 2.8 (Supardan and colleagues, 2019)."], "quench_ps": 13.8, "partly_crystallised": false, "density_g_cm3": 6.056, "optical_permittivity_zz": 3.746, "gap_ev": {"r2scan": 3.816, "hse06": 4.91, "dielectric_dependent_pbe0": 5.841, "dielectric_dependent_pbe0_with_vibrations": 5.75}, "cations": {"Hf": {"anions_around": 6.167, "median_bond_angstrom": 2.088}, "Nb": {"anions_around": 5.333, "median_bond_angstrom": 1.933}}, "largest_force_left_ev_angstrom": 0.021, "structure_from_learned_potential": {"lattice_angstrom": [[11.368, 0.0, 0.0], [0.0, 11.368, 0.0], [0.0, 0.0, 11.368]], "sites_fractional": [["O", 0.3265, 0.559, 0.3168], ["Hf", 0.3792, 0.0746, 0.9051], ["O", 0.7935, 0.5868, 0.3333], ["O", 0.4649, 0.7196, 0.2085], ["Hf", 0.3051, 0.7412, 0.3083], ["O", 0.2779, 0.6383, 0.0986], ["O", 0.6417, 0.4562, 0.6737], ["Nb", 0.4009, 0.272, 0.3511], ["O", 0.8816, 0.8435, 0.8049], ["O", 0.1635, 0.3929, 0.0698], ["O", 0.3679, 0.9123, 0.972], ["O", 0.1531, 0.8066, 0.2484], ["O", 0.4298, 0.5844, 0.6361], ["O", 0.0046, 0.1794, 0.664], ["Hf", 0.9595, 0.7012, 0.8893], ["Hf", 0.741, 0.9203, 0.1655], ["O", 0.194, 0.9608, 0.7028], ["O", 0.0148, 0.2584, 0.4501], ["Nb", 0.5224, 0.977, 0.3124], ["O", 0.7067, 0.7471, 0.6101], ["O", 0.0165, 0.2405, 0.0216], ["O", 0.0575, 0.5601, 0.9615], ["Nb", 0.235, 0.5248, 0.9931], ["Hf", 0.2728, 0.103, 0.6308], ["Hf", 0.7132, 0.7981, 0.7839], ["O", 0.5079, 0.6379, 0.9845], ["O", 0.6497, 0.4846, 0.8966], ["O", 0.1049, 0.047, 0.1522], ["O", 0.0094, 0.807, 0.0287], ["O", 0.4582, 0.3736, 0.2448], ["O", 0.5487, 0.122, 0.9282], ["O", 0.9878, 0.4342, 0.2163], ["Nb", 0.0037, 0.102, 0.5187], ["Hf", 0.9732, 0.2099, 0.8461], ["O", 0.3001, 0.1631, 0.036], ["Nb", 0.6907, 0.588, 0.0267], ["O", 0.2098, 0.268, 0.6005], ["O", 0.6783, 0.9704, 0.7336], ["Nb", 0.0446, 0.9195, 0.7484], ["O", 0.0263, 0.0416, 0.86], ["O", 0.4943, 0.8615, 0.5772], ["O", 0.9824, 0.4882, 0.4734], ["O", 0.2505, 0.2532, 0.2865], ["O", 0.8716, 0.3667, 0.6512], ["Nb", 0.7194, 0.1726, 0.3774], ["O", 0.8721, 0.3711, 0.8943], ["O", 0.2739, 0.1866, 0.799], ["O", 0.294, 0.5284, 0.8349], ["Nb", 0.7924, 0.4487, 0.7636], ["Hf", 0.2549, 0.3579, 0.7454], ["Nb", 0.0484, 0.894, 0.1602], ["O", 0.5645, 0.6881, 0.7664], ["O", 0.7015, 0.0844, 0.2427], ["O", 0.9035, 0.9042, 0.2338], ["O", 0.5436, 0.6427, 0.4343], ["Hf", 0.646, 0.6795, 0.2955], ["Nb", 0.6908, 0.0542, 0.8859], ["O", 0.1569, 0.0607, 0.4899], ["Hf", 0.1727, 0.2123, 0.1284], ["O", 0.3812, 0.4465, 0.0241], ["Hf", 0.5473, 0.0386, 0.6184], ["Hf", 0.4313, 0.5358, 0.1679], ["O", 0.8013, 0.3161, 0.3361], ["O", 0.4153, 0.0284, 0.7332], ["Nb", 0.549, 0.713, 0.5877], ["Hf", 0.0446, 0.3612, 0.5886], ["O", 0.6591, 0.8542, 0.324], ["Hf", 0.3147, 0.5467, 0.5067], ["Hf", 0.488, 0.5342, 0.8139], ["Hf", 0.4949, 0.8145, 0.0326], ["O", 0.8441, 0.0973, 0.4492], ["O", 0.7723, 0.6955, 0.9268], ["O", 0.1889, 0.4805, 0.6072], ["O", 0.4179, 0.1518, 0.538], ["Hf", 0.9776, 0.4184, 0.0381], ["O", 0.6904, 0.7477, 0.1257], ["O", 0.6171, 0.1911, 0.6703], ["Nb", 0.8918, 0.4548, 0.3452], ["O", 0.6111, 0.5414, 0.1772], ["O", 0.2775, 0.7131, 0.4734], ["O", 0.083, 0.3504, 0.7892], ["O", 0.4365, 0.3705, 0.7451], ["Hf", 0.541, 0.3264, 0.6013], ["O", 0.9706, 0.9521, 0.6045], ["O", 0.7772, 0.0052, 0.0175], ["O", 0.6139, 0.8753, 0.919], ["O", 0.3892, 0.8972, 0.3457], ["O", 0.4603, 0.1278, 0.2872], ["O", 0.6092, 0.0408, 0.4485], ["O", 0.5956, 0.2747, 0.4346], ["O", 0.8267, 0.5151, 0.0709], ["O", 0.5508, 0.944, 0.1467], ["O", 0.4007, 0.3836, 0.4856], ["O", 0.8023, 0.161, 0.8382], ["O", 0.8731, 0.5859, 0.7642], ["O", 0.0881, 0.763, 0.7941]]}, "structure_after_r2scan": {"lattice_angstrom": [[11.474, 0.052, -0.324], [0.052, 11.326, 0.25], [-0.324, 0.25, 11.374]], "sites_fractional": [["O", 0.3274, 0.5619, 0.3152], ["Hf", 0.3826, 0.0666, 0.8919], ["O", 0.7968, 0.5715, 0.3344], ["O", 0.4673, 0.7161, 0.2037], ["Hf", 0.3167, 0.7451, 0.3047], ["O", 0.2792, 0.6337, 0.0863], ["O", 0.6611, 0.4535, 0.6649], ["Nb", 0.4087, 0.2571, 0.3608], ["O", 0.8769, 0.8488, 0.8074], ["O", 0.1679, 0.387, 0.0812], ["O", 0.3665, 0.9042, 0.9637], ["O", 0.1548, 0.796, 0.2543], ["O", 0.4409, 0.5735, 0.6318], ["O", 0.0085, 0.1857, 0.6676], ["Hf", 0.9598, 0.7051, 0.8972], ["Hf", 0.7421, 0.9237, 0.1547], ["O", 0.176, 0.9745, 0.7043], ["O", 0.9768, 0.2851, 0.4558], ["Nb", 0.5368, 0.9725, 0.3034], ["O", 0.7042, 0.7475, 0.6159], ["O", 0.0233, 0.2394, 0.0211], ["O", 0.0561, 0.5563, 0.9693], ["Nb", 0.2347, 0.5174, 0.9901], ["Hf", 0.2597, 0.1046, 0.6187], ["Hf", 0.7086, 0.8011, 0.7881], ["O", 0.5073, 0.6333, 0.9819], ["O", 0.6551, 0.4882, 0.8955], ["O", 0.1111, 0.0376, 0.149], ["O", 0.0035, 0.8054, 0.0365], ["O", 0.4575, 0.3792, 0.268], ["O", 0.5458, 0.1228, 0.9201], ["O", 0.9924, 0.4256, 0.2331], ["Nb", 0.9809, 0.1123, 0.5252], ["Hf", 0.9696, 0.2259, 0.8425], ["O", 0.2982, 0.1504, 0.0171], ["Nb", 0.6946, 0.5853, 0.0327], ["O", 0.2022, 0.2748, 0.5929], ["O", 0.6739, 0.9741, 0.7268], ["Nb", 0.0331, 0.932, 0.7587], ["O", 0.0166, 0.0513, 0.8658], ["O", 0.4913, 0.8578, 0.5696], ["O", 0.9797, 0.5031, 0.4831], ["O", 0.2678, 0.2266, 0.279], ["O", 0.8893, 0.3684, 0.6824], ["Nb", 0.6989, 0.179, 0.3643], ["O", 0.878, 0.3775, 0.9089], ["O", 0.2868, 0.1863, 0.7819], ["O", 0.2981, 0.5262, 0.8358], ["Nb", 0.797, 0.4579, 0.7738], ["Hf", 0.2658, 0.3599, 0.7403], ["Nb", 0.0468, 0.8896, 0.1661], ["O", 0.5632, 0.6887, 0.7639], ["O", 0.709, 0.0731, 0.2398], ["O", 0.9042, 0.9029, 0.2325], ["O", 0.5547, 0.6384, 0.4325], ["Hf", 0.6537, 0.6714, 0.2957], ["Nb", 0.6857, 0.0684, 0.8673], ["O", 0.127, 0.0751, 0.4823], ["Hf", 0.1844, 0.1984, 0.1174], ["O", 0.3782, 0.4363, 0.0364], ["Hf", 0.5332, 0.0335, 0.6072], ["Hf", 0.4325, 0.5322, 0.1718], ["O", 0.7775, 0.3178, 0.321], ["O", 0.4048, 0.0171, 0.7197], ["Nb", 0.5508, 0.7095, 0.583], ["Hf", 0.0447, 0.3739, 0.5956], ["O", 0.6634, 0.8483, 0.3194], ["Hf", 0.3201, 0.5426, 0.5011], ["Hf", 0.4857, 0.5406, 0.8212], ["Hf", 0.4981, 0.8108, 0.0288], ["O", 0.8242, 0.1135, 0.4515], ["O", 0.7753, 0.6953, 0.9329], ["O", 0.1969, 0.4866, 0.605], ["O", 0.3969, 0.1314, 0.5106], ["Hf", 0.9849, 0.414, 0.055], ["O", 0.6906, 0.7446, 0.1251], ["O", 0.5892, 0.1828, 0.6852], ["Nb", 0.8972, 0.4372, 0.3566], ["O", 0.6122, 0.537, 0.178], ["O", 0.3064, 0.7162, 0.4713], ["O", 0.1016, 0.3526, 0.7947], ["O", 0.4475, 0.375, 0.7561], ["Hf", 0.5451, 0.3354, 0.6128], ["O", 0.9513, 0.966, 0.6101], ["O", 0.7714, 0.0096, 0.0039], ["O", 0.6082, 0.8739, 0.9124], ["O", 0.3958, 0.9068, 0.3249], ["O", 0.5034, 0.143, 0.2833], ["O", 0.6112, 0.0283, 0.4495], ["O", 0.5922, 0.2673, 0.4551], ["O", 0.8293, 0.5096, 0.0804], ["O", 0.5536, 0.9441, 0.136], ["O", 0.4002, 0.3753, 0.4953], ["O", 0.7962, 0.179, 0.8302], ["O", 0.8722, 0.5967, 0.768], ["O", 0.0856, 0.7765, 0.8115]]}, "run_times": ["r²SCAN and HSE06 on the channel's crystal in our DFT code (8 atoms): 8 s on 16 vCPUs (Intel Xeon).", "melt, quench and vibrations of the glass with PET-MAD, 6 runs (96 atoms): 1,964 to 2,461 s each on 4 vCPUs (AMD EPYC).", "r²SCAN relaxation of the glass in our DFT code, 6 runs (96 atoms): 124 to 821 s each on 16 vCPUs (AMD EPYC).", "levels of the glass in our DFT code, once with HSE06 and twice with dielectric-dependent PBE0, 6 runs (96 atoms): 454 to 756 s each on 16 vCPUs (AMD EPYC, Intel Xeon).", "melt and quench of the insulator on the channel with PET-MAD, 10 runs (276 atoms): 1,197 to 3,746 s each on 16 vCPUs (AMD EPYC, Intel Xeon).", "r²SCAN relaxation of the stack in our DFT code, 10 runs (372 atoms): 274 to 1,148 s each on 16 vCPUs (AMD EPYC, Intel Xeon)."]}